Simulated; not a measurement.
{"formula": "MgZr2Zn", "space_group": "P4mm", "property": "orbital make-up of the electronic states", "method": {"name": "r²SCAN, with Löwdin's projections of the states", "program": "our DFT code", "known_error": "In our tests on 61 crystals, our DFT code and VASP agreed within 0.05 eV on a centre and 1 point on a share nine times in ten, but another choice of orbitals often changes a share by 10 to 60% of itself, and typically moves a centre by 0.1 eV, or by 0.3 for an early metal's d and 0.7 for a metal's p."}, "notes": ["Our DFT code projects the states on free atoms' orbitals, made orthogonal by Löwdin's method, and our own script averages over energy, so counts and shares are approximate.", "A shell's centre is the mean energy of the middle 80% of its filled states, over all its element's atoms, and its marks are the means around their 10% and 90% points. Its count includes its share of the bonds, so a formally empty shell has one too.", "In our tests against measurement (in arXiv:1505.05245 and arXiv:2007.11150), r²SCAN put the d states of Zn and Cd 1.6 to 3.2 eV too high.", "Energies are from the Fermi level, and states are counted down to −17 eV. A shell may have gaps between its marks, so its centre is a mean and needn't be a level. Weight in a distant band can pull a mark far out, and the centre too.", "Densities of states are of both spins, and are converged to about 5%, except beside narrow peaks and in dips. Those at the Fermi level are averaged over about 0.1 eV, so beside a steep edge they take in its tail.", "The rest of the states lies in shells that aren't named, such as most elements' outer s, or in no orbital, as between the atoms. Most metals' empty p shells aren't projected on, so their neighbours' counts and shares take in part of that weight."], "caution": "The crystal's structure or ground state is in some doubt; see the notes after the results.", "values": {"filled_shells": {"Zr 4d": {"electrons_per_atom": 3.3, "centre_eV": -1.49, "lower_mark_eV": -3.1, "upper_mark_eV": -0.4}, "Zn 3d": {"electrons_per_atom": 10.0, "centre_eV": -7.48, "lower_mark_eV": -7.6, "upper_mark_eV": -7.3}}, "states_at_the_fermi_level_per_eV_per_atom": 0.7, "mean_states_per_eV_per_atom_in_ranges_from_the_fermi_level": {"−1.5 to 0 eV": 0.82, "−0.3 to 0 eV": 0.62, "0 to 0.3 eV": 0.83, "0 to 1.5 eV": 0.72}, "shares_at_the_fermi_level_percent": {"Zr 4d": 79, "the rest": 21}, "states_at_the_fermi_level_per_eV_per_atom_of_its_element": {"Zr 4d": 1.11, "Zn 3d": 0.01}}, "structure": {"cell": {"a": 3.139, "c": 8.33}, "sites": [["Mg", "1a", 0, 0, 0], ["Zr", "1a", 0, 0, 0.4377], ["Zr", "1b", 0.5, 0.5, 0.7115], ["Zn", "1b", 0.5, 0.5, 0.2073]], "relaxed_in": "r²SCAN", "starting_structure": "a calculated one from the Open Quantum Materials Database"}, "ground_state": {"method": "r²SCAN", "program": "our DFT code", "energy_above_hull_meV_per_atom": 56, "magnetic_order": "ferromagnetic", "kind_of_order_is_decided_in_this_method": false}, "notes_on_the_results": {"notes": ["Within 1.5 eV of the Fermi level the density of states, per eV and atom and averaged over about 0.1 eV, is highest (1.07) at −1.05 eV. It stays above half of that from −2.18 to −0.58 eV, which reaches beyond those 1.5 eV. Within 1.5 eV of the Fermi level it is lowest (0.49) at −0.50 eV.", "The remaining notes are on the crystal's structure and ground state.", "The magnetic order is undecided, since the lowest states are too close to rank with confidence. DFT often gives a metal weak moments that the real one lacks, so this one's may not be real."]}, "run_times": {"this_property": ["Our DFT code, r²SCAN single point with density of states (4 atoms, 605 k-points, 3,528-point k-mesh for the density of states, spin-polarised): 75 s on 4 vCPUs (Intel Xeon).", "Our DFT code, r²SCAN single point with density of states (4 atoms, 2,023 k-points, 3,528-point k-mesh for the density of states, spin-polarised): 45 s on 16 vCPUs (Intel Xeon).", "Together these used 17 vCPU-minutes."]}}